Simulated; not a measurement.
{"formula": "CdSeO4·H2O", "space_group": "P2_1/c", "property": "refractive index and optical absorption", "method": {"name": "r²SCAN by independent particles, moved to HSE06's gap, without excitons, local fields, phonons or spin–orbit coupling", "program": "dft", "known_error": "In our tests on 54 crystals with direct gaps over 1.2 eV, it missed the refractive index measured below the gap by 3% on average, while Abbe numbers were about a quarter too high, and absorption near the edge was often only half the measured."}, "notes": ["The remaining notes are on the crystal's structure and ground state.", "The gap in r²SCAN is typically 20 to 30% too narrow, by our tests."], "structure": {"cell": {"a": 7.69, "b": 7.693, "c": 8.229, "beta": 120.88}, "sites": [["Cd", "4e", 0.208, 0.237, 0.2586], ["H", "4e", 0.1998, -0.0119, 0.5156], ["H", "4e", 0.4159, 0.0703, 0.6157], ["Se", "4e", 0.2627, 0.6161, 0.5174], ["O", "4e", 0.1092, 0.7246, 1.0012], ["O", "4e", 0.1174, 0.0105, 0.8358], ["O", "4e", 0.2704, 0.101, 0.5406], ["O", "4e", 0.343, 0.5065, 0.7169], ["O", "4e", 0.4576, 0.6958, 0.5142]], "relaxed_in": "r²SCAN", "starting_structure": "a measured one from the Crystallography Open Database"}, "values": {"refractive_index_at_long_wavelengths": 1.72, "electronic_permittivity": 2.97, "refractive_index_at_589_nm": 1.74, "refractive_index_at_589_nm_by_polarisation": {"at 9° from c": 1.71, "along b": 1.74, "nearly perpendicular to the bc plane": 1.78}, "birefringence_at_long_wavelengths": 0.068, "birefringence_at_589_nm": 0.069, "abbe_number": 48, "onset_of_direct_absorption_at_1_per_μm_eV": 5.57, "onset_above_band_gap_eV": 0.9, "onset_of_direct_absorption_at_10_per_μm_eV": 6.12, "direct_absorption_at_589_nm_per_μm": 0, "efficiency_of_an_ideal_solar_cell_0.5_μm_thick_by_direct_absorption_percent": 0.0}, "ground_state": {"method": "r²SCAN", "program": "dft", "energy_above_hull_meV_per_atom": 0, "magnetic_order": "none"}, "notes_on_the_results": {"notes": ["Every transition is moved up by 1.23 eV, which makes the least direct gap 4.67 eV, as in HSE06. That is also its band gap.", "The transition across r²SCAN's least direct gap, at Γ, is forbidden or nearly so: its Kane energy 2|p|²/m is under 0.01 eV. The first transition at that point whose mean Kane energy is 1 eV or more lies 1.04 eV higher.", "Direct absorption that is under 1 per μm, but can still matter in a thick piece, begins at the least direct gap of 4.67 eV.", "Some polarisation reaches 1 per μm at 5.36 eV, and at 5.72 eV all of them do, a spread of 0.36 eV. The first polarisation lies along b and the last nearly perpendicular to the bc plane, 90° apart.", "Up to 12 eV, the mean ε₂, smoothed by 0.1 eV, has peaks of 2.4 at 8.2 eV and 3.6 at 10.2 eV.", "The onsets share the error of HSE06's gap. In our tests on crystals other than halides to which it gave 4 to 6 eV, HSE06 missed 14 measured band gaps by 0.4 eV on average, nearly always too narrow, and 28 edges of absorption by as much, either way."]}, "run_times": {"this_property": ["HSE06 single point with band energies (36 atoms, 20 k-points, bands at 6 k-points): 55 s on 16 vCPUs (AMD EPYC).", "r²SCAN single point with independent-particle optics, 2 runs (36 atoms, 48 k-points): 23 s (1 k-point for the optics, 53 empty bands) and 4.7 min (96 empty bands, k·p interpolation between the k-points) on 16 vCPUs (AMD EPYC).", "Together these used 95 vCPU-minutes."]}}